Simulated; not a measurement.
{"fragment": "Si3H8", "formula": "Si3H8", "covered_by": "CO*, 10 in the cell, or 8.6 a nm²", "face": "NiSi(111)", "about": "Part of a network of reactions for the thermal atomic layer deposition of NiSi on itself. The slab was cut from the crystal at rev-vdW-DF2's lattice (a = 5.156, b = 3.364, c = 5.600 Å), and is 8.2 Å thick, with its lowest 57% of atoms held and Ni and Si outermost. In rev-vdW-DF2 it had the lowest surface energy, by only 1 to 3%, of 39 endings of 9 low-index faces that aren't polar, each in its smallest cell, at chemical potentials midway between those of the film's equilibria with its two neighbouring solids. In rev-vdW-DF2's tests of this slab with Cl, CO and an adatom, a finer k-mesh than the energies' moved an energy of adsorption by up to 0.01 eV (0.8%), a wider cell (where the site was the same) by 0.009 eV (0.7%), and more held layers by 0.03 eV (2.3%), where the percentages are of those energies' mean size.", "method": "Plane-wave PAW DFT in our DFT code. rev-vdW-DF2 made the structures and vibrations, from starts that learned potentials proposed, and r²SCAN+rVV10, optB88-vdW and RPBE are single points on those structures. optB88-vdW is close kin to rev-vdW-DF2, so their agreement shows little. RPBE has no dispersion, so it binds large fragments too weakly, to the slab and to each other. A star marks what is adsorbed. Energies are electronic, with no zero-point energy unless they say so. PET-MAD ran with D3 dispersion. The slab is Ni42Si48, with its lowest 51 atoms held, in a cell of 1.16 nm² by 27.5 Å, with a dipole correction. Its k-mesh is 2×2 shifted for structures and 3×3 shifted for energies, which are extrapolated from a Gaussian smearing of 0.2 eV. Each energy had a search for lower electronic states. rev-vdW-DF2's also tested for a magnet, and the other methods have spin only where it found one. In a bond or a structure the slab's atoms are marked (s) and the layer's (l), and z is from the slab's highest atom under the layer alone. Atoms count as bonded within 1.22 times the sum of their covalent radii plus 0.1 Å, and hollows of different stacking aren't told apart. Wavenumbers are with the slab held still, so by the reduced mass the stretch of a bond to one of its atoms is too low, by up to about half where that atom is much the lighter. The layer is held still too, so the stretch of a heavy atom's bond to one of its light atoms can be several times too low. The layer's copies are spectators, and whatever the equation names is added to them. Every structure has that same count, which stay whole on the slab but are arranged anew, and its energy is taken against the layer alone, as its own search arranged it, which needn't be the lowest way. What is added can squeeze the spectators into the rest of a small cell, which can cost more than on a wide face at this coverage. Only a metal atom that is added, bare or in a complex, may bond to spectators, and not if one of its ligands is their like. Any other bond to one counts as another species, and so as another step. Whether such a layer would form, or last at a process's temperature, isn't tested here.", "the_layer_alone_in_rev-vdW-DF2": {"copies_by_their_bonds": {"C to 1 Ni": 6, "C to 2 Si": 2, "C to 1 Ni and 3 Si; O to 1 Si": 2}, "it_rebuilds_the_face": "It moves atoms of the slab by up to about 0.8 Å."}, "known_errors": ["Against 9 binding energies of H, O and small molecules on Ru, Rh and Ir, derived from measurements, the mean absolute error was 0.33 eV (29% of the mean size) in rev-vdW-DF2, 0.49 (43%) in r²SCAN+rVV10, 0.33 (29%) in optB88-vdW and 0.29 (25%) in RPBE. In rev-vdW-DF2, all of them were too strong. RPBE's error is mostly that of NH₃ and two alkanes, which it binds too weakly or not at all. In rev-vdW-DF2, 7 differences between them of over 0.2 eV (0.61 on average) were 25% off, and 100% had the right sign. So rev-vdW-DF2 missed our pass mark (0.2 eV and 25%, with differences under 50% off and 85% right in sign). Trends between faces are barely tested. No measured case had a halogen, a precursor or a large ligand, or was on Mo or a compound.", "That check is of clean faces. Among spectators only two values were checked, water's binding among O on Ru and CO's barrier to burning among O on Rh (with 0.44 of a layer, against the measured 0.5), and the mean absolute error was 0.18 eV (20% of the mean size) in rev-vdW-DF2, 0.33 (37%) in r²SCAN+rVV10, 0.18 (21%) in optB88-vdW and 0.27 (30%) in RPBE. These are too few for a pass.", "A lower arrangement may exist. A fragment that is no step's reactant has seldom had such a start.", "Of 161 random states and tops on covered faces, a search twice as long from another seed found one lower by over 0.1 eV for 29 (18%), by 1.12 eV at most, and only a higher one for 25. It found one for 1 of the 2 that had none.", "In 14 random cases with no spin in the narrower cells, VASP's r²SCAN+rVV10 gave the saddles' heights over their two ends within 0.008 eV of this program's on average (1.0% of their mean size), and 0.04 eV at worst."], "search": "The learned potential PET-MAD relaxed 112 starts, and then 96 changes to the lowest. The starts brought the free molecule down onto the layer or into a hole in it, or took its poses from the clean face, so a lower form may lie behind a barrier. Some were set aside, as two spectators came within bonding distance (13 starts); it broke up (2 starts); a spectator rose out of contact with the slab (1 start). Another learned potential relaxed the lowest again. DFT relaxed 5 of the proposed structures.", "reaction": "Si3H8(g) → Si3H8*", "its_energy_eV": {"covered": {"rev-vdW-DF2": -0.45, "r²SCAN+rVV10": -0.45, "optB88-vdW": -0.62, "RPBE": 0.35, "range": "0.97 eV, 207% of their mean size (0.17 eV without RPBE)", "signs": "differ, but only by RPBE's"}, "clean": {"rev-vdW-DF2": -0.6, "r²SCAN+rVV10": -0.63, "optB88-vdW": -0.67, "RPBE": 0.28}}, "rise_from_the_clean_face_eV": {"rev-vdW-DF2": 0.15, "r²SCAN+rVV10": 0.18, "optB88-vdW": 0.05, "RPBE": 0.07, "range": "0.13 eV, 116% of their mean size (0.13 eV without RPBE)", "signs": "agree"}, "in_rev-vdW-DF2": {"bonded": "it lies clear of the slab", "bonded_on_the_clean_face": "no bond to the slab", "bonds_to_the_slab_Å": "none, and the nearest contact is 3.11 Å", "own_bonds_Å": {"Si1–H2": 1.49, "Si1–H3": 1.49, "Si1–H4": 1.51, "Si1–Si5": 2.35, "Si5–H6": 1.5, "Si5–H7": 1.5, "Si5–Si8": 2.35, "Si8–H9": 1.49, "Si8–H10": 1.49, "Si8–H11": 1.49}, "bader_charge_e": 0.05, "bader_charges_e": {"Si1": 1.88, "Si5": 1.3, "Si8": 1.98}, "work_function_eV": {"the_layer_alone": 5.61, "with_it": 5.45}, "wavenumbers_cm-1": "33 36 45 51 61 82 119 132 233 315 374 415 433 449 551 578 681 690 840 858 896 915 917 921 926 2074 2133 2144 2150 2163 2165 2168 2174", "to_the_nearest_spectators_Å": ["H10–O(l) 2.78", "H2–O(l) 2.87", "H3–O(l) 2.95"], "structure_Å": "Si1 0.00 0.00 3.54; H2 -1.19 -0.89 3.45; H3 1.23 -0.85 3.60; H4 0.07 0.80 2.26; Si5 -0.13 1.50 5.34; H6 -1.48 2.14 5.32; H7 0.01 0.73 6.62; Si8 1.53 3.15 5.20; H9 2.88 2.55 5.40; H10 1.49 3.80 3.85; H11 1.30 4.20 6.25; O(l) 1.52 3.88 1.07; O(l) -3.44 -2.55 2.76; O(l) 3.27 -2.50 2.26"}, "doubts": ["Some of these results are doubtful; see the notes after them."], "notes_on_the_results": {"doubts": ["Si3H8*, with the layer, moves an atom of the slab by about 0.89 Å, so it doesn't simply lie on the face as that was cut.", "In rev-vdW-DF2 3 of 5 starts of Si3H8* on the clean face didn't stay as they were. The lowest of those became SiH3SiH2SiH2* + H*, 0.87 eV below the given state, which may be short-lived."]}, "run_times": ["a search for a fragment's layers with the learned potential PET-MAD (132 atoms): 4,384 s on 16 vCPUs (AMD EPYC).", "anneals by molecular dynamics, and relaxations with a learned potential, and not DFT (110 atoms): 133 s on one shared H100.", "relaxations with a learned potential, and not DFT, 2 runs (110 to 121 atoms): 1 to 2 s each on one shared H100.", "rev-vdW-DF2 relaxation of a slab in our DFT code, 9 runs (110 to 121 atoms): 96 to 390 s each on 16 vCPUs (AMD EPYC, Intel Xeon).", "rev-vdW-DF2 single point on a slab in our DFT code, with a search for lower electronic states, 7 runs (110 to 121 atoms): 32 to 1,042 s each on 16 vCPUs (AMD EPYC, Intel Xeon).", "a search for a fragment's poses with the learned potential PET-MAD (101 atoms): 1,032 s on 16 vCPUs (AMD EPYC).", "a search for a fragment's poses among spectators with the learned potential PET-MAD (121 atoms): 2,109 s on 16 vCPUs (AMD EPYC).", "r²SCAN+rVV10 single point on a slab in our DFT code, with a search for lower electronic states, 4 runs (110 to 121 atoms): 196 to 341 s each on 16 vCPUs (AMD EPYC, Intel Xeon).", "optB88-vdW single point on a slab in our DFT code, with a search for lower electronic states, 4 runs (110 to 121 atoms): 63 to 218 s each on 16 vCPUs (AMD EPYC, Intel Xeon).", "RPBE single point on a slab in our DFT code, with a search for lower electronic states, 4 runs (110 to 121 atoms): 50 to 207 s each on 16 vCPUs (AMD EPYC, Intel Xeon).", "rev-vdW-DF2 force constants of an adsorbate by finite differences in our DFT code, 2 runs (121 atoms): 434 to 2,251 s each on 16 vCPUs (AMD EPYC, Intel Xeon).", "rev-vdW-DF2 relaxation with a molecule's height held in our DFT code, with the learned potential PET-MAD choosing the steps, 2 runs (121 atoms): 110 to 125 s each on 16 vCPUs (AMD EPYC)."]}